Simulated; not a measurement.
{"formula": "Ba3CrPu2O9", "space_group": "P-3m1", "property": "relaxed structure and formation energy", "method": {"name": "r²SCAN", "program": "dft", "known_error": "On compounds of Pa to Cm in our tests, with or without rVV10, it missed over 50 measured formation enthalpies by 0.07 to 0.08 eV per atom and 147 volumes by 2.2% on average."}, "notes": ["A learned potential took the relaxation's first steps, and DFT finished it. No distortion of lower symmetry was looked for, except any that an order of spins or orbitals brings, so the crystal may be unstable against one.", "The values with spin–orbit coupling rest on a further run, with no atom moved and the spins started along c. All the others leave it out. With Pa to Cm we haven't tested the coupling's effect on the formation energy against measurement, and it can differ much between functionals and between programs.", "The hull is built from a list of measured and predicted phases of these elements, in the same method. Most of those were relaxed by a learned potential and then loosely by DFT, which in a few left the potential's cell as it was.", "In our tests the cohesive energies of 22 transition metals missed by 0.4 eV per atom on average, and a compound carries its elements' errors in proportion.", "In our tests the cohesive energies of Th to Cm missed by up to 1 eV per atom.", "The density takes Pu's mass number as 244.", "A label such as Ba1 counts that element's sites, in the structure's order.", "Our list of phases has no other structure of this formula, so none was compared.", "A partly filled 5f shell has several states in r²SCAN, and a calculation can end in one that is up to 0.1 eV per atom above the lowest, with another gap and another ranking of the magnetic orders.", "The moments on plutonium are the spins alone, without the orbital moment, which opposes the spin and is usually as large or larger. The real moments on plutonium, and their order, may be quite different, or they may vanish.", "Plutonium has no stable isotope, so this crystal is radioactive.", "r²SCAN can choose the wrong magnetic order, or give one to a crystal that really has none."], "values": {"formation_energy_eV_per_atom": -3.102, "energy_above_hull_meV_per_atom": 27, "cohesive_energy_eV_per_atom": 5.88, "band_gap_eV": 0.28, "gap_is_direct": false, "least_direct_gap_eV": 0.31, "density_g_per_cm3": 8.03, "volume_Å3_per_atom": 15.12, "magnetic_order": "ferrimagnetic", "kind_of_order_is_decided_in_this_method": true, "net_moment_μB_per_formula_unit": 4.0, "formation_energy_with_spin_orbit_eV_per_atom": -3.142, "band_gap_with_spin_orbit_eV": 0.29, "dimensions_of_bonding": 3, "is_polar": false, "nearest_neighbours_Å": {"Cr–O": 2.02, "Pu–O": 2.15, "Ba–O": 2.93}, "neighbours": {"Ba1": "12 O (6 at 2.98 and 6 at 3.02 Å) [BaO₁₂ cuboctahedron]", "Ba2": "12 O (3 at 2.93, 6 at 2.98 and 3 at 3.06 Å) [BaO₁₂ cuboctahedron]", "Cr": "6 O at 2.02 Å [CrO₆ octahedron]", "Pu": "6 O (3 at 2.15 and 3 at 2.18 Å) [PuO₆ octahedron, angles 86 to 93°]", "O1": "2 Pu at 2.18 Å (180° apart) and 4 Ba (2 at 2.98 and 2 at 3.06 Å)", "O2": "1 Cr at 2.02 Å, 1 Pu at 2.15 Å and 4 Ba (1 at 2.93, 2 at 2.98 and 1 at 3.02 Å)"}, "shortest_distances_of_other_pairs_Å": {"Ba–Pu": 3.5, "Ba–Cr": 3.63}, "lowest_mixture_of_other_formulas": [{"formula": "Ba2CrO4", "space_group": "Pnma", "share_of_atoms": 0.467, "formation_energy_eV_per_atom": -2.784, "structure_is_from": "the Materials Project"}, {"formula": "BaPuO3", "space_group": "Pnma", "share_of_atoms": 0.333, "formation_energy_eV_per_atom": -3.34, "structure_is_from": "the Materials Project"}, {"formula": "PuO2", "space_group": "Fm-3m", "share_of_atoms": 0.2, "formation_energy_eV_per_atom": -3.581, "structure_is_from": "the Materials Project"}], "energy_above_that_mixture_meV_per_atom": 27}, "structure": {"cell": {"a": 5.959, "c": 7.372}, "sites": [["Ba", "1a", 0, 0, 0], ["Ba", "2d", "1/3", "2/3", 0.3426], ["Cr", "1b", 0, 0, 0.5], ["Pu", "2d", "1/3", "2/3", 0.818], ["O", "3e", 0.5, 0, 0], ["O", "6i", 0.1599, 0.8401, 0.6575]], "relaxed_in": "r²SCAN", "before_relaxation": {"source": "a calculated one from the Alexandria database", "space_group": "P-3m1", "cell": {"a": 6.014, "c": 7.418}, "sites": [["Ba", "1a", 0, 0, 0], ["Ba", "2d", "1/3", "2/3", 0.344], ["Cr", "1b", 0, 0, 0.5], ["Pu", "2d", "1/3", "2/3", 0.8225], ["O", "3e", 0.5, 0, 0], ["O", "6i", 0.1615, 0.8385, 0.66]]}}, "notes_on_the_results": {"notes": ["Through its 12 O, Ba1 shares faces with 6 Ba, 2 Cr and 6 Pu, and corners with 12 Ba. Through its 12 O, Ba2 shares faces with 6 Ba, 3 Cr and 5 Pu, and corners with 12 Ba. Through its 6 O, Cr shares faces with 8 Ba, and corners with 6 Pu. Through its 6 O, Pu shares faces with 8 Ba, and corners with 3 Cr and 3 Pu (Pu–O–Pu 180°).", "The formation energy is relative to bcc Ba, antiferromagnetic bcc Cr, distorted δ-Pu (not its usual form, antiferromagnetic in r²SCAN, unlike the real metal) and O₂ molecules.", "A distortion to a lower symmetry shifts atoms by up to 0.07 Å, which is averaged out in the structure that is given. Before that averaging, half of Pu has 6 O (3 at 2.17, 1 at 2.18 and 2 at 2.25 Å) and half has 6 O (3 at 2.12, 2 at 2.13 and 1 at 2.18 Å); half of Cr has 6 O (2 at 1.99 and 4 at 2.03 Å) and half has 6 O (4 at 2.00 and 2 at 2.04 Å).", "Both edges of the gap belong to the majority spin. Its gap is called direct or indirect in the zone of the magnetic cell, which is twice as large as the crystal's primitive cell and folds its bands. r²SCAN puts the filled 5f levels of plutonium too high and the empty ones too low, so the real gap may be much wider than r²SCAN's, as it was by 1.5 to 2 eV in our tests of three dioxides.", "Spin–orbit coupling changes the gap by at most a third, and on average narrows the direct gaps by under a third of the least one, so the bands are taken not to be inverted by it."]}, "run_times": {"relaxation_and_ground_state": ["The learned potential PET-OMat, first guess at the structure, which DFT may not use (15 atoms): 6 s on 4 vCPUs (AMD EPYC).", "r²SCAN single point, 4 runs (15 atoms, spin-polarised): from 38 s (48 k-points) to 94 s (144 k-points, light settings) on 4 vCPUs (Intel Xeon), summing to 3.6 min.", "r²SCAN single point, 13 runs (spin-polarised): from 16 s (30 atoms, 72 k-points, light settings) to 8.3 min (30 atoms, 288 k-points) on 16 vCPUs (Intel Xeon), summing to 24 min.", "r²SCAN relaxation, 10 runs (spin-polarised): from 62 s (30 atoms, 144 k-points, 5 steps) to 32 min (30 atoms, 288 k-points, 2 steps) on 16 vCPUs, summing to 2.2 h.", "r²SCAN single point with band energies, 3 runs (30 atoms, spin-polarised): from 94 s (32 k-points, bands at 19 k-points) to 12 min (288 k-points, bands at 102 k-points) on 16 vCPUs (Intel Xeon), summing to 21 min.", "r²SCAN+SOC single point with band energies, 2 runs (30 atoms, 32 k-points): 13 min (bands at 19 k-points) and 36 min (with a search for the band edges over many further k-points) on 16 vCPUs (Intel Xeon).", "Together these used 61 vCPU-hours."]}}